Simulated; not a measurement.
{"formula": "Ba2AgSb", "space_group": "Fm-3m", "property": "point defect", "of": {"defect": "Sb vacancy"}, "method": {"name": "r²SCAN+rVV10 supercell at one k-point, searched from several starting structures in PBEsol, corrected for its size, and set against HSE06's band edges", "program": "VASP 6.6.1, with our DFT code for the band edges and the permittivity, and pydefect 0.10.1 for the correction"}, "notes": ["Charges from +3 to −1 were calculated, in a supercell of 48 atoms whose images lie 11.7 Å apart. There, at one mean-value k-point, away from Γ, VASP relaxed ten defect structures with PBEsol, and then, with r²SCAN+rVV10, the best at each charge that the defect held. A relaxation stops, often at its first step in the second functional, once it is predicted to gain under 4 meV more in the first or 8 meV in the second, and that gain is counted. One that runs out of steps may have up to 50 meV left. The size correction (after Kumagai and Oba) uses a static permittivity of 34."], "caution": "Some of these results are doubtful; see the notes after them.", "structure": {"cell": {"a": 8.259}, "sites": [["Ba", "8c", 0.25, 0.25, 0.25], ["Ag", "4a", 0, 0, 0], ["Sb", "4b", 0.5, 0.5, 0.5]], "relaxed_in": "r²SCAN+rVV10", "starting_structure": "a calculated one from the Alexandria database"}, "values": {"host_band_gap_eV": 0.48, "stable_charges": [1, 0], "transition_levels": [{"charges": "+1/0", "above_valence_band_eV": 0.47, "below_conduction_band_eV": 0.0, "kind": "shallow donor"}], "formation_energy_with_fermi_level_at_valence_band_top_eV": {"+1": 0.74, "0": 1.22}, "formation_energy_with_fermi_level_in_mid_gap_eV": 0.98, "growth_for_these_energies": {"favours_the_defect": "most", "chemical_potentials_from_elements_at_0_K_eV": {"Sb": -2.18}, "in_equilibrium_with": ["the phases into which the crystal would decompose, in its place", "solid BaAg₂ from the Materials Project", "solid BaAg₅ from the Materials Project", "solid Ba₅Sb₃ from the Materials Project"]}}, "ground_state": {"method": "r²SCAN+rVV10", "program": "our DFT code", "energy_above_hull_meV_per_atom": 48, "magnetic_order": "none"}, "notes_on_the_results": {"notes": ["Aligned by the mean electrostatic potential, HSE06's valence-band top lies 0.02 eV below r²SCAN+rVV10's, and its conduction-band bottom 0.09 eV above r²SCAN+rVV10's, whose gap is 0.36 eV with the supercell's settings. These values leave out spin–orbit coupling, which hardly changes the ground state's gap. Unless it is said below, a deep level stays put while those edges move, so its depth changes by that edge's shift.", "The level (+1/0) is shallow: no deeper state of its electron was found by a search that began in PBEsol, and a hydrogen-like model with a calculated band mass of 0.18 free-electron masses binds it by under 0.01 eV.", "At a charge of +1, its 8 nearest Ba (at first 3.58 Å away) move about 0.05 Å outwards, and its 6 nearest Ag (at first 4.13 Å away) move about 0.1 Å inwards.", "These energies put the crystal 48 meV per atom above its competing phases of other formulas, so it is taken as level with them, which narrows the chemical potentials' range or fixes them.", "The remaining notes are on the crystal's structure and ground state.", "In r²SCAN+rVV10, a gap as narrow as this crystal's is often half the real one, or less."], "on_the_method": {"known_error": "This sort of defect wasn't checked systematically, but donors' levels deeper than 0.1 eV were 0.4 eV from measured ones on average, and anion vacancies' 0.6 eV; formation energies were 0.5 eV off for Schottky and Frenkel pairs, nearly all in halides, and a like calculation of neutral oxygen vacancies was 0.8 eV off."}}, "run_times": {"this_property": ["Our DFT code, r²SCAN single point, 2 runs (4 atoms): 5 s (4×4×4 k-mesh) and 6 s (7×7×7 k-mesh) on 4 vCPUs (AMD EPYC).", "Our DFT code, r²SCAN single point with band energies, 4 runs (4 atoms, 6×6×6 k-mesh): from 5 s (bands at 7 k-points) to 8 s (bands at 49 k-points) on 4 vCPUs (AMD EPYC), summing to 26 s.", "Our DFT code, HSE06 single point with band energies (4 atoms, 5×5×5 k-mesh, bands at 5 k-points): 57 s on 16 vCPUs (AMD EPYC).", "Our DFT code, r²SCAN single point with band energies (4 atoms, 5×5×5 k-mesh, bands at 4 k-points): 5 s on 4 vCPUs (Intel Xeon).", "Our DFT code, r²SCAN DFPT Γ-point phonons, permittivity and Born charges with their ground state (4 atoms, 6×6×6 k-mesh, 9×9×9 k-mesh for the density and further k-points of its own for the field's response): 98 s on 4 vCPUs (Intel Xeon).", "pydefect, finite-size charge corrections, 9 runs: 2 to 3 s each on 4 vCPUs, summing to 21 s.", "Its runs, timed or not, include those on the perfect crystal, and any on an element, but not those behind its hull of competing phases."]}}